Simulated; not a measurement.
{"formula": "TiTe3O8", "space_group": "Ia-3", "property": "dielectric response", "method": {"name": "r²SCAN perturbation theory, at 0 K", "program": "dft", "known_error": "In our tests against measurements, in r²SCAN, electronic permittivities over 5, in transition metals' compounds, were typically 16% too high (12 crystals), and static ones over 40 were from 6 to 130% too high, the largest worst (8, mostly measured at room temperature)."}, "notes": ["The indices and the reflectance, at normal incidence, hold well below the gap and above the vibrations, and the polarisability is by Clausius and Mossotti's relation.", "Tensors have x along a and y in the plane of a and b, and a Born tensor is that of the atom at its site's listed position, with a row for each direction of the field. An element's sites are numbered in the structure's order.", "The listed frequencies are harmonic, at Γ and transverse, with each degenerate set given once. Stability away from Γ wasn't calculated.", "The values leave out spin–orbit coupling.", "The remaining notes are on the crystal's structure and ground state.", "In a wide-gap oxide of Ti, V, Nb, Ta, Mo or W, the gap in r²SCAN is typically 0 to 15% below the measured edge of absorption, by our tests."], "values": {"static_permittivity": 64.6, "electronic_permittivity": 5.12, "ionic_permittivity": 59.4, "refractive_index": 2.26, "principal_refractive_indices": [2.263, 2.263, 2.263], "birefringence": 0.0, "reflectance_below_the_gap": 0.15, "electronic_polarisability_Å3_per_formula_unit": 23.4, "static_permittivity_tensor": [[64.6, 0, 0], [0, 64.6, 0], [0, 0, 64.6]], "electronic_permittivity_tensor": [[5.12, 0, 0], [0, 5.12, 0], [0, 0, 5.12]], "born_charges_e": [{"site": "Ti", "mean": 6.72, "tensor": [[6.72, 1.04, -0.43], [-0.43, 6.72, 1.04], [1.04, -0.43, 6.72]]}, {"site": "Te", "mean": 4.57, "tensor": [[3.19, 0, 0], [0, 5.06, -0.92], [0, -1.77, 5.44]]}, {"site": "O1", "mean": -2.65, "tensor": [[-2.65, 0.23, 1.38], [1.38, -2.65, 0.23], [0.23, 1.38, -2.65]]}, {"site": "O2", "mean": -2.52, "tensor": [[-1.77, -0.14, 0.15], [-0.61, -3.7, -2.0], [-0.15, -1.15, -2.09]]}], "infrared_active_frequencies_cm-1": [55, 84, 100, 131, 153, 194, 213, 266, 274, 279, 305, 338, 374, 423, 470, 529, 609, 664, 753], "permittivity_that_each_adds": [35.3, 0.14, 0.52, 10.4, 0.79, 0.62, 1.9, 0.17, 0.08, 0.63, 7.48, 0.0, 0.09, 0.01, 0.11, 0.02, 0.81, 0.26, 0.18], "other_optical_frequencies_cm-1": [40, 88, 96, 114, 120, 127, 133, 153, 156, 210, 218, 221, 228, 233, 257, 277, 292, 301, 322, 336, 341, 358, 361, 387, 398, 414, 444, 476, 484, 525, 535, 560, 657, 725, 749, 754, 755, 851, 862], "highest_polar_longitudinal_frequency_cm-1": 804}, "measured": ["Measured: refractive index 2.34 (winstanleyite, at 589 nm).", "Measured: static permittivity 50 (cubic, microwave frequency, dense ceramic).", "Measured: static permittivity 50 (ceramic, at 5 GHz).", "Measured: static permittivity 36 (ceramic, at 4 GHz)."], "structure": {"cell": {"a": 11.061}, "sites": [["Ti", "8a", 0, 0, 0], ["Te", "24d", 0.2071, 0, 0.25], ["O", "16c", 0.1721, 0.1721, 0.1721], ["O", "48e", 0.061, 0.1334, 0.599]], "relaxed_in": "r²SCAN", "starting_structure": "a measured one from the Crystallography Open Database"}, "ground_state": {"method": "r²SCAN", "program": "dft", "energy_above_hull_meV_per_atom": 0, "magnetic_order": "none"}, "notes_on_the_results": {"notes": ["Of the 59.4 that the ions add to the mean permittivity, 35.3 comes from the vibration at 55 cm⁻¹ (kinetic energy 90% Te), 10.4 from that at 131 cm⁻¹ (74% O and 23% Te) and 7.48 from that at 305 cm⁻¹ (58% Ti, 29% O and 13% Te). The polar vibrations' mean frequency, weighted by what each adds and taken over inverse squares, is 69 cm⁻¹.", "The lowest optical vibration's kinetic energy is 95% Te, and the highest one's 95% O.", "The structure's symmetry forbids piezoelectricity."]}, "run_times": {"this_property": ["r²SCAN DFPT Γ-point phonons, permittivity and Born charges with their ground state (48 atoms, 3×3×3 k-mesh, further k-points of its own for the field's response): 2.3 min on 16 vCPUs (AMD EPYC)."]}}